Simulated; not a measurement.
{"formula": "Cs2Pd(CO3)2", "space_group": "C2/m", "property": "Bader charges", "method": {"name": "r²SCAN, with Bader's analysis of the density", "program": "our DFT code", "known_error": "In our tests on over 100 crystals, our DFT code's and VASP's mean charges of an element differed by 0.01 e in the median, and by about 0.3 e at most, in perchlorates, where our DFT code's match a calculation with all the electrons."}, "notes": ["Sites are numbered by element in the order of the structure's list, and are given only where an element's atoms differ by 0.05 e or more.", "A Bader charge is not an oxidation state: in a salt it's usually smaller, and in an alloy it also counts how the atoms share the space.", "Our own script averages the atoms' charges, and gives any maximum of the density on a bond between two like atoms of a non-metal or metalloid to those atoms.", "The remaining notes are on the crystal's structure and ground state.", "In our tests on compounds of Rh, Ir, Pd, Pt or Au with oxygen or a halogen, the gap in r²SCAN was typically 30 to 50% narrower than HSE06's, which may itself be too wide."], "values": {"mean_charges_e": {"Cs": 0.9, "Pd": 0.94, "C": 2.32, "O": -1.23}, "charges_of_unlike_sites_e": {"O1": -1.32, "O2": -1.19}, "mean_basin_volumes_Å3": {"Cs": 36.3, "Pd": 19.9, "C": 3.3, "O": 15.5}}, "structure": {"cell": {"a": 12.608, "b": 5.059, "c": 6.829, "beta": 116.42}, "sites": [["Cs", "4i", 0.1884, 0, 0.6966], ["Pd", "2a", 0, 0, 0], ["C", "4i", 0.5015, 0, 0.7963], ["O", "4i", 0.3904, 0, 0.151], ["O", "8j", 0.0611, 0.282, 0.2371]], "relaxed_in": "r²SCAN", "starting_structure": "a calculated one from the Alexandria database"}, "ground_state": {"method": "r²SCAN", "program": "our DFT code", "energy_above_hull_meV_per_atom": 4, "magnetic_order": "none"}, "run_times": {"this_property": ["Our DFT code, r²SCAN single point with Bader charges (11 atoms, 240 k-points): 30 s on 4 vCPUs (Intel Xeon)."]}}